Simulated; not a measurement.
{"formula": "MgHfPt4Zn2", "space_group": "P4/mmm", "property": "optical response and colour of a metal", "method": {"name": "r²SCAN", "program": "dft", "known_error": "In our tests on 21 metals, its reflectance near 633 nm missed the measured one by 4 percentage points in the median, but by 19 to 28 in copper, TiN and AuAl₂, and in an earlier test by 38 in VN."}, "notes": ["The spectrum is that of independent particles, without local fields or spin–orbit coupling. The free electrons' damping isn't calculated, but taken as 0.1 eV. The transitions between bands are smeared by 0.1 eV, and their lifetimes, which would smooth peaks and dips, are left out.", "A reflectance is a flat surface's at normal incidence, and the colour is that of its mirror reflection in daylight. They and ε are means over polarisations. The film is free-standing and has that mean ε, and the sunlight is AM1.5G. The sphere is far smaller than the wavelength, and a value for a range is a mean over photon energy.", "The lowest plasmon is taken as the first energy at which ε₁ rises through zero with an ε₂ under 2, or under 5 if that zero is sharp. The strongest peak of energy loss can lie far higher. Over 8 eV ε₁ often grazes zero, so the plasmon can be many eV wide, and another zero could have counted. Its energy hasn't been tested against measurement."], "structure": {"cell": {"a": 4.634, "c": 5.796}, "sites": [["Mg", "1a", 0, 0, 0], ["Hf", "1d", 0.5, 0.5, 0.5], ["Pt", "4i", 0, 0.5, 0.2445], ["Zn", "1b", 0, 0, 0.5], ["Zn", "1c", 0.5, 0.5, 0]], "relaxed_in": "r²SCAN", "starting_structure": "a calculated one from the Open Quantum Materials Database"}, "values": {"unscreened_plasma_energy_of_free_electrons_eV": 5.84, "least_unscreened_plasma_energy_over_polarisations_eV": 2.94, "polarisation_of_plasmon_and_onset": "across c", "lowest_plasmon_eV": 13.45, "interband_onset_eV": null, "reflectance_percent": {"450 nm": 49, "550 nm": 53, "633 nm": 57, "650 nm": 59}, "permittivity_at_633_nm": {"ε1": -3.0, "ε2": 16}, "interband_ε2": {"0.5 eV": 47, "0.75 eV": 44, "1 eV": 23, "1.25 eV": 19, "1.5 eV": 19, "2 eV": 15, "3 eV": 13, "5 eV": 7.3}, "plasmonic_quality_−ε1/ε2_at_633_nm": 0.19, "colour_CIELAB": {"L*": 78, "a*": 1, "b*": 4, "C*": 4}, "sunlight_absorbed_by_an_opaque_piece_percent": 38, "daylight_through_a_10_nm_film_percent": 28, "width_of_hyperbolic_range_eV": 0.0, "absorption_of_a_small_sphere_in_water_um2_per_um3": {"400 to 700 nm": 18, "700 to 1350 nm": 5.5}, "mean_interband_ε2_from_800_to_2500_nm": 28}, "ground_state": {"method": "r²SCAN", "program": "dft", "energy_above_hull_meV_per_atom": 25, "magnetic_order": "none"}, "notes_on_the_results": {"notes": ["The free electrons' plasma energy is 5.84 eV (6.8 across c and 2.9 along c). The plasmon is given for light polarised across c, where the crystal conducts best. That polarisation's ε₁ first rises through zero at 3.20 eV, but with an ε₂ of 10 that is too damped to count as a plasmon. The lowest zero that is sharp, or has little loss, is the plasmon at 13.45 eV.", "For light polarised across c, the ε₂ of the transitions between bands is already over 1 at 0.3 eV, the lowest energy that is looked at, so no onset is given. A clear window, in which it stays under 1 just above the plasmon, is looked for only where the plasmon lies under 5 eV.", "At 633 nm, by axis, ε is −7.3 + 14i across c and 5.5 + 21i along c. Depending on the polarisation, it reflects 60% across c and 51% along c, a contrast of 10 points by the unrounded values.", "The absorption of a small sphere of it in water has no strong, clear peak between 0.5 and 5 eV, but rises to 57 μm² per μm³ by 5 eV. The sphere's plasmon needs ε₁ near −3.5 and a small ε₂.", "From 1.38 eV to 2.92 eV, ε₁ is negative for one polarisation and positive for another, and that is the widest of several such stretches. But to count as hyperbolic it has to be larger in size than ε₂ in both, and no such range is 0.05 eV wide. Within that stretch it comes nearest at 1.60 eV, where ε is −11 + 20i across c and 8.7 + 18i along c."]}, "run_times": {"this_property": ["r²SCAN single point with independent-particle optics (8 atoms, 490 k-points, 245-point k-mesh for the optics, 133 bands, k·p interpolation between the k-points): 85 s on 4 vCPUs (AMD EPYC)."]}}